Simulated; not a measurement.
{"formula": "Fe3Rh12Pt", "space_group": "P4/mmm", "property": "relaxed structure and formation energy", "method": {"name": "r²SCAN", "program": "dft", "known_error": "On magnetic metals in our tests, it missed measured formation enthalpies by 0.08 eV per atom and volumes by 2% on average. Its competing phases and elements may have used any of our builds. Put on one zero, their energies agreed within 0.13 meV per atom in nine of ten, but about one magnetic run in fifty ended in another state."}, "notes": ["A learned potential took the relaxation's first steps, and DFT finished it. No distortion of lower symmetry was looked for, except any that an order of spins or orbitals brings, so the crystal may be unstable against one.", "The values with spin–orbit coupling rest on a further run, with no atom moved and the spins started along c. All the others leave it out.", "The hull is built from a list of measured and predicted phases of these elements, in the same method. Most of those were relaxed by a learned potential and then loosely by DFT, which in a few left the potential's cell as it was.", "In our tests the cohesive energies of 22 transition metals missed by 0.4 eV per atom on average, and a compound carries its elements' errors in proportion.", "The states at the Fermi level are averaged over about 0.1 eV.", "A label such as Fe1 counts that element's sites, in the structure's order.", "The formation energy is relative to ferromagnetic bcc Fe, fcc Rh and fcc Pt.", "Our list of phases has no other structure of this formula, so none was compared.", "r²SCAN puts the magnetic metals Cr, Fe and Co too low in energy beside many of their compounds, so one that has been made can seem unstable, most of all where that element is among its competing phases. In our tests, the formation energies of CoSb, Co₂P, Zr₂Co, HfCo₂, FeGe, FeSi and Cr₃Si lay about 0.1 to 0.2 eV per atom above measured ones, but those of Pt's alloys with Cr or Fe (CrPt₃, FePt, FePt₃ and Fe₃Pt) lay about as far below.", "r²SCAN can give a metal moments that are too large, or that the real one lacks, and can choose the wrong order."], "caution": "Some of these results are doubtful; see the notes after them.", "structure": {"cell": {"a": 3.796, "c": 15.137}, "sites": [["Fe", "1a", 0, 0, 0], ["Fe", "2g", 0, 0, 0.2479], ["Rh", "1c", 0.5, 0.5, 0], ["Rh", "1d", 0.5, 0.5, 0.5], ["Rh", "2h", 0.5, 0.5, 0.247], ["Rh", "4i", 0, 0.5, 0.1238], ["Rh", "4i", 0, 0.5, 0.3711], ["Pt", "1b", 0, 0, 0.5]], "relaxed_in": "r²SCAN", "before_relaxation": {"source": "a calculated one from the Alexandria database", "space_group": "P4/mmm", "cell": {"a": 3.827, "c": 15.231}, "sites": [["Fe", "1a", 0, 0, 0], ["Fe", "2g", 0, 0, 0.2476], ["Rh", "1c", 0.5, 0.5, 0], ["Rh", "1d", 0.5, 0.5, 0.5], ["Rh", "2h", 0.5, 0.5, 0.2473], ["Rh", "4i", 0, 0.5, 0.1239], ["Rh", "4i", 0, 0.5, 0.3708], ["Pt", "1b", 0, 0, 0.5]]}}, "values": {"formation_energy_eV_per_atom": -0.08, "energy_above_hull_meV_per_atom": 34, "cohesive_energy_eV_per_atom": 5.39, "band_gap_eV": 0.0, "states_at_fermi_level_per_eV_per_atom": 1.01, "unenhanced_sommerfeld_coefficient_mJ_per_K2_per_mol_of_atoms": 2.38, "density_g_per_cm3": 12.16, "volume_Å3_per_atom": 13.64, "magnetic_order": "antiferromagnetic", "kind_of_order_is_decided_in_this_method": false, "net_moment_μB_per_formula_unit": 0.0, "formation_energy_with_spin_orbit_eV_per_atom": -0.08, "band_gap_with_spin_orbit_eV": 0.0, "states_at_fermi_level_with_spin_orbit_per_eV_per_atom": 1.0, "dimensions_of_bonding": 3, "is_polar": false, "nearest_neighbours_Å": {"Fe–Rh": 2.66, "Rh–Rh": 2.66, "Rh–Pt": 2.68}, "neighbours": {"Fe1 and Fe2": "12 Rh at 2.66 to 2.68 Å [cuboctahedron]", "Rh1, Rh3 and Rh4": "8 Rh at 2.66 to 2.68 Å and 4 Fe at 2.67 to 2.68 Å [cuboctahedron]", "Rh2": "4 Pt at 2.68 Å and 8 Rh at 2.72 Å [cuboctahedron]", "Rh5": "2 Fe at 2.66 Å, 8 Rh (2 at 2.67, 4 at 2.68 and 2 at 2.72 Å) and 2 Pt at 2.72 Å [cuboctahedron]", "Pt": "12 Rh (4 at 2.68 and 8 at 2.72 Å) [cuboctahedron]"}, "shortest_distances_of_other_pairs_Å": {"Fe–Fe": 3.75, "Pt–Pt": 3.8, "Fe–Pt": 3.82}, "lowest_mixture_of_other_formulas": [{"formula": "FeRh7", "space_group": "Fm-3m", "share_of_atoms": 0.722, "formation_energy_eV_per_atom": -0.065, "structure_is_from": "Alexandria"}, {"formula": "Fe2Rh3Pt3", "space_group": "Pmmm", "share_of_atoms": 0.167, "formation_energy_eV_per_atom": -0.242, "structure_is_from": "Alexandria"}, {"formula": "FeRh", "space_group": "Pm-3m", "share_of_atoms": 0.111, "formation_energy_eV_per_atom": -0.235, "structure_is_from": "the Materials Project"}], "energy_above_that_mixture_meV_per_atom": 34}, "notes_on_the_results": {"notes": ["The magnetic order is undecided, since the lowest states are too close to rank with confidence."]}, "run_times": {"relaxation_and_ground_state": ["The learned potential PET-OMat, first guess at the structure, which DFT may not use (16 atoms): 13 s on 4 vCPUs (AMD EPYC).", "r²SCAN single point, 2 runs (16 atoms): 19 s (256 k-points, light settings) and 25 s (50 k-points, spin-polarised) on 4 vCPUs (Intel Xeon).", "r²SCAN single point, 19 runs (spin-polarised): from 11 s (16 atoms, 256 k-points, light settings) to 3.1 min (32 atoms, 648 k-points) on 16 vCPUs (Intel Xeon), summing to 18 min.", "r²SCAN relaxation, 2 runs (spin-polarised): 36 s (16 atoms, 196 k-points, 6 steps) and 61 s (32 atoms, 98 k-points, 4 steps) on 16 vCPUs (Intel Xeon).", "r²SCAN single point with band energies (32 atoms, 648 k-points, bands at 77 k-points, spin-polarised): 3.1 min on 16 vCPUs (Intel Xeon).", "r²SCAN single point with density of states (32 atoms, 64 k-points, 512-point k-mesh for the density of states, spin-polarised): 92 s on 16 vCPUs (Intel Xeon).", "r²SCAN+SOC single point with density of states (32 atoms, 64 k-points, 512-point k-mesh for the density of states): 6.1 min on 16 vCPUs (Intel Xeon).", "Together these used 8.0 vCPU-hours."]}}